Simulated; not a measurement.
{"formula": "MnRuRhSn", "space_group": "F-43m", "property": "altermagnetism and spin splitting", "method": {"name": "r²SCAN", "program": "dft", "known_error": "Its classing of a given order agreed with a second analysis for all 137 antiferromagnets in our tests, so it is as sure as the calculated order and structure."}, "notes": ["In the calculated order, spins are opposed in half of the Mn–Mn pairs at 4.41 Å and in all at 6.23 Å. The real crystal's pattern can be another.", "The values leave out spin–orbit coupling.", "The remaining notes are on the crystal's structure and ground state.", "r²SCAN can give a metal moments that are too large, or that the real one lacks, and can choose the wrong order."], "caution": "The crystal's structure or ground state is in some doubt; see the notes after the results.", "structure": {"cell": {"a": 6.235}, "sites": [["Mn", "4a", 0, 0, 0], ["Ru", "4c", 0.25, 0.25, 0.25], ["Rh", "4d", 0.75, 0.75, 0.75], ["Sn", "4b", 0.5, 0.5, 0.5]], "relaxed_in": "r²SCAN", "starting_structure": "a calculated one from the Alexandria database"}, "values": {"is_altermagnet": false, "largest_spin_moment_within_a_sphere_μB": 3.95}, "ground_state": {"method": "r²SCAN", "program": "dft", "energy_above_hull_meV_per_atom": 11, "magnetic_order": "antiferromagnetic"}, "notes_on_the_results": {"notes": ["It isn't an altermagnet, since a translation takes one spin's atoms to the other's, which makes the two spins' bands the same at every k-point. None of the orders that were searched is one.", "The remaining notes are on the crystal's structure and ground state.", "In its magnetic order, a distortion shifts atoms by up to 0.01 Å, which is averaged out in the structure that is given."]}}